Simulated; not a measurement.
{"formula": "Sc5FeZn4", "space_group": "P4/mmm", "property": "orbital make-up of the electronic states", "method": {"name": "r²SCAN, with Löwdin's projections of the states", "program": "our DFT code", "known_error": "In our tests on 61 crystals, our DFT code and VASP agreed within 0.05 eV on a centre and 1 point on a share nine times in ten, but another choice of orbitals often changes a share by 10 to 60% of itself, and typically moves a centre by 0.1 eV, or by 0.3 for an early metal's d and 0.7 for a metal's p."}, "notes": ["Our DFT code projects the states on free atoms' orbitals, made orthogonal by Löwdin's method, and our own script averages over energy, so counts and shares are approximate.", "A shell's centre is the mean energy of the middle 80% of its filled states, over all its element's atoms, and its marks are the means around their 10% and 90% points. Its count includes its share of the bonds, so a formally empty shell has one too.", "In our tests against measurement (in arXiv:1505.05245 and arXiv:2007.11150), r²SCAN put the d states of Zn and Cd 1.6 to 3.2 eV too high.", "Energies are from the Fermi level, and states are counted down to −12 eV, or −17 for Sc 3d and Zn 3d. A shell may have gaps between its marks, so its centre is a mean and needn't be a level. Weight in a distant band can pull a mark far out, and the centre too.", "Densities of states are of both spins, and are converged to about 5%, except beside narrow peaks and in dips. Those at the Fermi level are averaged over about 0.1 eV, so beside a steep edge they take in its tail.", "The rest of the states lies in shells that aren't named, such as most elements' outer s, or in no orbital, as between the atoms. Most metals' empty p shells aren't projected on, so their neighbours' counts and shares take in part of that weight.", "The d shell of Sc is wide enough to take in part of the neighbours' states, so its weight in the filled states and at the Fermi level can be too high.", "The remaining notes are on the crystal's structure and ground state.", "r²SCAN puts the magnetic metals Cr, Fe and Co too low in energy beside many of their compounds, so one that has been made can seem unstable, most of all where that element is among its competing phases.", "r²SCAN can give a metal moments that are too large, or that the real one lacks, and can choose the wrong order."], "structure": {"cell": {"a": 3.3, "c": 16.634}, "sites": [["Sc", "1a", 0, 0, 0], ["Sc", "2g", 0, 0, 0.202], ["Sc", "2g", 0, 0, 0.4075], ["Fe", "1d", 0.5, 0.5, 0.5], ["Zn", "2h", 0.5, 0.5, 0.1007], ["Zn", "2h", 0.5, 0.5, 0.3041]], "relaxed_in": "r²SCAN", "starting_structure": "a calculated one from the Alexandria database"}, "values": {"filled_shells": {"Sc 3d": {"electrons_per_atom": 2.1, "centre_eV": -1.52, "lower_mark_eV": -4.3, "upper_mark_eV": -0.2}, "Fe 3d": {"electrons_per_atom": 6.8, "centre_eV": -1.96, "lower_mark_eV": -3.0, "upper_mark_eV": -0.3}, "Zn 3d": {"electrons_per_atom": 9.9, "centre_eV": -7.23, "lower_mark_eV": -7.4, "upper_mark_eV": -7.1}}, "states_at_the_fermi_level_per_eV_per_atom": 0.84, "mean_states_per_eV_per_atom_in_ranges_from_the_fermi_level": {"−1.5 to 0 eV": 0.81, "−0.3 to 0 eV": 0.88, "0 to 0.3 eV": 0.88, "0 to 1.5 eV": 0.72}, "shares_at_the_fermi_level_percent": {"Sc 3d": 61, "Fe 3d": 19, "Zn 3d": 1, "the rest": 19}, "states_at_the_fermi_level_per_eV_per_atom_of_its_element": {"Sc 3d": 1.01, "Fe 3d": 1.58, "Zn 3d": 0.019}}, "ground_state": {"method": "r²SCAN", "program": "our DFT code", "energy_above_hull_meV_per_atom": 41, "magnetic_order": "antiferromagnetic"}, "notes_on_the_results": {"notes": ["Within 1.5 eV of the Fermi level the density of states, per eV and atom and averaged over about 0.1 eV, is highest (0.98) at the upper end of that range. Within 1.5 eV of the Fermi level it is lowest (0.39) at +0.80 eV."]}, "run_times": {"this_property": ["Our DFT code, r²SCAN single point with density of states (20 atoms, 363 k-points, 1,200-point k-mesh for the density of states, spin-polarised): 3.1 min on 16 vCPUs (Intel Xeon)."]}}